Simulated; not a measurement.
{"material": "VSb₂ on β-Ga₂O₃(100)", "family": "contacts to zinc oxide and gallium oxide", "design": {"semiconductor": "beta-Ga2O3", "face": "(100)", "contact": "VSb2"}, "name": "VSb₂ on β-Ga₂O₃(100)", "semiconductor": "beta-Ga2O3", "semiconductor_face": "(100)", "contact": "VSb2", "contact_structure": "relaxed from COD 8100157", "contact_space_group": "I4/mcm", "spin": "none, so any magnetic order is left out", "terminating_element": null, "segregated_element": null, "method": "Periodic cells of alternating semiconductor and contact, each with two interfaces and its own orientation of the contact, which takes the strain. The learned potential PET-MAD chose each cell's endings and arrangement. The DFT code then relaxed all but the semiconductor's middle in r²SCAN (with that build's own PAW datasets, at 540 eV). That build's own runs of the bulk crystals set its energies and levels against tables of the crystals' lattices, energies of formation and HSE06 band edges. Those tables and the comparison with measurements were made beforehand, with older builds of the DFT code. The potential searched the cell twice, on slabs with 6 and with 12 Å of the contact, and the first structure was kept unless the second was over 0.02 J/m² lower by that potential. A barrier joins r²SCAN's Fermi level to the bulk's HSE06 band edges through the electrostatic potential in that middle. It and the interface energy are means of the cell's two interfaces. The interface energy is against the bulk semiconductor and the strained contact, whose strain energy is the learned potential's, at the chemical potentials given, which are in the middle of any range that is left free, and against the pure element for any added atoms. That with no reservoir has each cell at the potentials that favour it least, of those that the two crystals allow. A relaxation has settled once its forces are under 0.12 eV/Å and the next step promises under 0.03 eV, or once they are under 0.35 eV/Å and two steps have gained under 0.03 eV.", "check_against_measurements": {"summary": "This method failed its comparison with measurements on such contacts. Against published electron barriers of 28 contacts on ZnO and β-Ga₂O₃, it was 0.57 eV off (root mean square), and 0.28 eV too low on average. The difference between two contacts was 0.75 eV off, which is worse than the 0.25 eV of predicting none, as it makes barriers vary with the metal far more than measured ones do. Compounds and interface energies are unchecked. That comparison came before the search was made to favour stoichiometric faces, and a rerun of most of its cases was still worse than predicting none. The calculated gaps of ZnO and β-Ga₂O₃ are only 2.50 and 4.19 eV, against a measured 3.35 (as quoted in Allen's thesis, University of Canterbury, 2008) and 4.88 (as quoted by Mock et al., Physical Review B 96, 245205, 2017), so hole barriers are probably too low. So these values are this method's, and aren't known to be a real contact's.", "properties": {}}, "notes": ["with one cell, the barrier is that of the arrangement found, and another search could give a different one", "every interface is clean and at 0 K; the search lets the outer 3 to 4 Å of each crystal mix, which for a reactive metal can take up most or all of the contact, as that may be only 11 Å thick", "the search is short and can miss the lowest arrangement, and the barriers have no image lowering or band bending", "the k-mesh is shifted to leave out the zone's centre, so states at a band's very edge aren't sampled; a negative barrier means that the Fermi level lies in the band, and its size is rough", "in choosing the cells, any more or less O than a stoichiometric face has was priced at whichever end of the semiconductor's range of chemical potentials favours it least"], "caution": "Some of these results are doubtful; see the notes after them.", "electron_barrier_eV": 0.96, "hole_barrier_eV": 3.22, "hse06_band_gap_eV": 4.19, "interface_energy_J_per_m2": 0.95, "interface_energy_with_no_reservoir_J_per_m2": 0.98, "values_are": "means over the cells", "cells_without_a_result": 0, "barrier_standard_error_eV": 0.27, "barrier_standard_error_is": "from the 0.27 eV by which such a contact's cells usually scatter", "chemical_potentials_against_the_elements_eV": {"Ga": -2.61, "O": -1.74, "V": -0.09, "Sb": -0.04}, "cells": [{"contact_face": "(110)", "contact_strains_percent": [4.2, -1.9], "area_angstrom2": 52.9, "formula": "Ga48O72Sb28V12", "electron_barrier_eV": 0.96, "hole_barrier_eV": 3.22, "interface_energy_J_per_m2": 0.95, "k_mesh": [6, 4, 1], "largest_force_eV_per_angstrom": 0.106, "relaxation_settled": true, "thickest_mixed_layer_angstrom": 0.0, "contact_atoms": 40, "contact_atoms_over_3.6_angstrom_from_the_semiconductors": 32, "structure_from_the_learned_potential": {"lattice_angstrom": [[0.0, 5.808, 0.0], [-9.115, 0.0, 0.0], [-4.575, 1.401, 41.733]], "species": ["Sb", "Sb", "V", "V", "V", "V", "Sb", "Sb", "Sb", "Sb", "Sb", "Sb", "O", "O", "O", "O", "O", "O", "Ga", "Ga", "Ga", "Ga", "Ga", "Ga", "O", "O", "O", "O", "O", "O", "Ga", "Ga", "Ga", "Ga", "Ga", "Ga", "O", "O", "O", "O", "O", "O", "O", "O", "O", "O", "O", "O", "Ga", "Ga", "Ga", "Ga", "Ga", "Ga", "O", "O", "O", "O", "O", "O", "Ga", "Ga", "Ga", "Ga", "Ga", "Ga", "O", "O", "O", "O", "O", "O", "O", "O", "O", "O", "O", "O", "Ga", "Ga", "Ga", "Ga", "Ga", "Ga", "O", "O", "O", "O", "O", "O", "Ga", "Ga", "Ga", "Ga", "Ga", "Ga", "O", "O", "O", "O", "O", "O", "O", "O", "O", "O", "O", "O", "Ga", "Ga", "Ga", "Ga", "Ga", "Ga", "O", "O", "O", "O", "O", "O", "Ga", "Ga", "Ga", "Ga", "Ga", "Ga", "O", "O", "O", "O", "O", "O", "Sb", "Sb", "Sb", "Sb", "Sb", "Sb", "V", "V", "V", "V", "Sb", "Sb", "Sb", "Sb", "Sb", "Sb", "Sb", "Sb", "V", "V", "V", "V", "Sb", "Sb", "Sb", "Sb", "Sb", "Sb"], "cartesian_positions_angstrom": [[-1.497, 2.94, -17.075], [-6.054, 0.034, -17.065], [-3.779, 4.377, -16.311], [-8.334, 4.373, -16.313], [-8.336, 1.501, -16.306], [-3.776, 1.496, -16.308], [-1.492, 0.042, -15.218], [-6.05, 2.939, -15.207], [-4.526, 0.034, -13.976], [-7.596, 0.027, -13.97], [-3.008, 2.946, -13.969], [0.003, 2.951, -13.976], [-1.517, 1.67, -11.015], [-1.519, 4.214, -10.992], [-4.575, 1.678, -10.99], [-7.577, 1.678, -10.989], [-4.576, 4.208, -10.966], [-7.578, 4.208, -10.963], [-9.113, 2.941, -10.744], [-3.042, 2.941, -10.746], [-6.077, 2.941, -10.686], [-1.518, 0.043, -10.082], [-4.559, 0.045, -10.066], [-7.591, 0.045, -10.065], [-3.034, 0.058, -9.031], [-0.001, 0.058, -9.03], [-6.075, 0.059, -9.015], [-9.114, 2.913, -8.844], [-3.039, 2.913, -8.846], [-6.076, 2.913, -8.805], [-1.519, 2.945, -7.814], [-4.546, 2.946, -7.793], [-7.606, 2.946, -7.793], [-3.035, 5.764, -7.06], [-0.003, 5.764, -7.059], [-6.076, 5.76, -7.054], [-1.519, 4.561, -6.969], [-4.552, 4.564, -6.958], [-7.6, 4.564, -6.959], [-1.519, 1.347, -6.878], [-4.552, 1.343, -6.871], [-7.6, 1.343, -6.871], [-3.034, 0.158, -5.05], [-0.003, 0.158, -5.05], [-6.076, 0.158, -5.052], [-3.038, 2.77, -4.931], [0.0, 2.77, -4.931], [-6.076, 2.77, -4.931], [-1.519, 1.561, -4.864], [-7.596, 1.561, -4.864], [-4.557, 1.561, -4.864], [-3.038, 4.38, -4.054], [0.0, 4.38, -4.054], [-6.076, 4.38, -4.054], [-1.519, 4.423, -3.02], [-7.596, 4.423, -3.02], [-4.557, 4.423, -3.02], [-1.519, 1.426, -2.931], [-7.596, 1.426, -2.931], [-4.557, 1.426, -2.931], [0.0, 1.469, -1.897], [-6.076, 1.469, -1.897], [-3.038, 1.469, -1.897], [-1.519, 4.288, -1.087], [-7.596, 4.288, -1.087], [-4.557, 4.288, -1.087], [0.0, 3.079, -1.02], [-6.076, 3.079, -1.02], [-3.038, 3.079, -1.02], [0.0, 5.69, -0.913], [-6.076, 5.69, -0.913], [-3.038, 5.69, -0.913], [-1.519, 4.504, 0.913], [-7.596, 4.504, 0.913], [-4.557, 4.504, 0.913], [-1.519, 1.308, 1.02], [-7.596, 1.308, 1.02], [-4.557, 1.308, 1.02], [0.0, 0.099, 1.087], [-6.076, 0.099, 1.087], [-3.038, 0.099, 1.087], [-1.519, 2.918, 1.897], [-7.596, 2.918, 1.897], [-4.557, 2.918, 1.897], [0.0, 2.961, 2.931], [-6.076, 2.961, 2.931], [-3.038, 2.961, 2.931], [-0.0, 5.772, 3.02], [-6.076, 5.772, 3.02], [-3.038, 5.772, 3.02], [-7.596, 0.006, 4.054], [-4.557, 0.006, 4.054], [-1.519, 0.006, 4.054], [-0.0, 2.826, 4.864], [-6.076, 2.826, 4.864], [-3.038, 2.826, 4.864], [-7.596, 1.616, 4.931], [-4.557, 1.616, 4.931], [-1.519, 1.616, 4.931], [-7.592, 4.228, 5.052], [-4.56, 4.228, 5.052], [-1.519, 4.228, 5.052], [-3.043, 3.043, 6.872], [-9.11, 3.043, 6.872], [-6.076, 3.039, 6.879], [-3.044, 5.63, 6.961], [-9.111, 5.63, 6.961], [-6.078, 5.633, 6.972], [-1.521, 4.434, 7.054], [-7.594, 4.43, 7.059], [-4.562, 4.43, 7.059], [-3.046, 1.441, 7.794], [-9.103, 1.441, 7.794], [-6.074, 1.442, 7.815], [-1.517, 1.472, 8.807], [-4.555, 1.472, 8.845], [-7.595, 1.472, 8.845], [-1.52, 4.326, 9.016], [-7.594, 4.326, 9.031], [-4.56, 4.326, 9.031], [-3.036, 4.342, 10.068], [-0.004, 4.342, 10.068], [-6.077, 4.343, 10.083], [-1.519, 1.446, 10.688], [-4.555, 1.446, 10.745], [-7.598, 1.446, 10.744], [-3.019, 0.179, 10.967], [-0.016, 0.179, 10.967], [-3.022, 2.708, 10.99], [-0.019, 2.708, 10.991], [-6.075, 0.172, 10.993], [-6.078, 2.716, 11.015], [-4.569, 1.433, 13.974], [-7.573, 1.438, 13.978], [-3.043, 4.352, 13.976], [-9.098, 4.346, 13.974], [-1.51, 1.46, 15.208], [-6.067, 4.36, 15.222], [-3.795, 2.877, 16.307], [-8.347, 2.882, 16.309], [-8.352, 5.805, 16.311], [-3.79, 5.81, 16.312], [-1.511, 4.346, 17.069], [-6.069, 1.44, 17.078], [-0.087, 1.44, 18.564], [-4.642, 4.343, 18.559], [-7.494, 4.343, 18.562], [-2.934, 1.441, 18.566], [-6.07, 1.438, 19.996], [-1.513, 4.342, 19.991], [-8.349, 5.791, 20.867], [-3.792, 2.886, 20.867], [-8.35, 2.889, 20.868], [-3.792, 5.794, 20.868], [-1.51, 1.437, 21.747], [-6.067, 4.341, 21.742], [-0.087, 4.34, 23.163], [-4.642, 1.438, 23.17], [-7.495, 1.437, 23.17], [-2.935, 4.339, 23.163]]}, "structure_relaxed_in_r2scan": {"lattice_angstrom": [[0.0, 5.808, 0.0], [-9.115, 0.0, 0.0], [-4.57, 1.406, 41.873]], "species": ["Sb", "Sb", "V", "V", "V", "V", "Sb", "Sb", "Sb", "Sb", "Sb", "Sb", "O", "O", "O", "O", "O", "O", "Ga", "Ga", "Ga", "Ga", "Ga", "Ga", "O", "O", "O", "O", "O", "O", "Ga", "Ga", "Ga", "Ga", "Ga", "Ga", "O", "O", "O", "O", "O", "O", "O", "O", "O", "O", "O", "O", "Ga", "Ga", "Ga", "Ga", "Ga", "Ga", "O", "O", "O", "O", "O", "O", "Ga", "Ga", "Ga", "Ga", "Ga", "Ga", "O", "O", "O", "O", "O", "O", "O", "O", "O", "O", "O", "O", "Ga", "Ga", "Ga", "Ga", "Ga", "Ga", "O", "O", "O", "O", "O", "O", "Ga", "Ga", "Ga", "Ga", "Ga", "Ga", "O", "O", "O", "O", "O", "O", "O", "O", "O", "O", "O", "O", "Ga", "Ga", "Ga", "Ga", "Ga", "Ga", "O", "O", "O", "O", "O", "O", "Ga", "Ga", "Ga", "Ga", "Ga", "Ga", "O", "O", "O", "O", "O", "O", "Sb", "Sb", "Sb", "Sb", "Sb", "Sb", "V", "V", "V", "V", "Sb", "Sb", "Sb", "Sb", "Sb", "Sb", "Sb", "Sb", "V", "V", "V", "V", "Sb", "Sb", "Sb", "Sb", "Sb", "Sb"], "cartesian_positions_angstrom": [[-1.5, 2.939, -17.153], [-6.057, 0.035, -17.126], [-3.779, 4.392, -16.413], [-8.337, 4.392, -16.413], [-8.336, 1.484, -16.411], [-3.778, 1.483, -16.411], [-1.499, 0.041, -15.127], [-6.056, 2.943, -15.116], [-4.521, 0.033, -14.036], [-7.593, 0.033, -14.035], [-3.003, 2.943, -14.056], [0.002, 2.944, -14.057], [-1.518, 1.68, -10.976], [-1.518, 4.205, -10.956], [-4.571, 1.681, -10.957], [-7.58, 1.681, -10.956], [-4.571, 4.204, -10.936], [-7.58, 4.204, -10.935], [-9.11, 2.94, -10.732], [-3.041, 2.94, -10.733], [-6.076, 2.94, -10.684], [-1.518, 0.043, -10.078], [-4.559, 0.043, -10.057], [-7.593, 0.043, -10.056], [-3.034, 0.057, -9.013], [-0.003, 0.057, -9.013], [-6.076, 0.057, -8.998], [-9.112, 2.917, -8.829], [-3.04, 2.917, -8.83], [-6.076, 2.917, -8.797], [-1.519, 2.948, -7.811], [-4.549, 2.949, -7.791], [-7.603, 2.949, -7.791], [-3.035, 5.764, -7.055], [-0.003, 5.764, -7.055], [-6.076, 5.761, -7.049], [-1.519, 4.561, -6.955], [-4.553, 4.565, -6.947], [-7.6, 4.565, -6.947], [-1.519, 1.346, -6.87], [-4.553, 1.343, -6.864], [-7.6, 1.343, -6.864], [-3.035, 0.164, -5.037], [-0.002, 0.164, -5.037], [-6.076, 0.164, -5.038], [-3.038, 2.77, -4.931], [0.0, 2.77, -4.931], [-6.076, 2.77, -4.931], [-1.519, 1.561, -4.864], [-7.596, 1.561, -4.864], [-4.557, 1.561, -4.864], [-3.038, 4.38, -4.054], [0.0, 4.38, -4.054], [-6.076, 4.38, -4.054], [-1.519, 4.423, -3.02], [-7.596, 4.423, -3.02], [-4.557, 4.423, -3.02], [-1.519, 1.426, -2.931], [-7.596, 1.426, -2.931], [-4.557, 1.426, -2.931], [0.0, 1.469, -1.897], [-6.076, 1.469, -1.897], [-3.038, 1.469, -1.897], [-1.519, 4.288, -1.087], [-7.596, 4.288, -1.087], [-4.557, 4.288, -1.087], [0.0, 3.079, -1.02], [-6.076, 3.079, -1.02], [-3.038, 3.079, -1.02], [0.0, 5.69, -0.913], [-6.076, 5.69, -0.913], [-3.038, 5.69, -0.913], [-1.519, 4.504, 0.913], [-7.596, 4.504, 0.913], [-4.557, 4.504, 0.913], [-1.519, 1.308, 1.02], [-7.596, 1.308, 1.02], [-4.557, 1.308, 1.02], [0.0, 0.099, 1.087], [-6.076, 0.099, 1.087], [-3.038, 0.099, 1.087], [-1.519, 2.918, 1.897], [-7.596, 2.918, 1.897], [-4.557, 2.918, 1.897], [0.0, 2.961, 2.931], [-6.076, 2.961, 2.931], [-3.038, 2.961, 2.931], [0.0, 5.772, 3.02], [-6.076, 5.772, 3.02], [-3.038, 5.772, 3.02], [-7.596, 0.006, 4.054], [-4.557, 0.006, 4.054], [-1.519, 0.006, 4.054], [0.0, 2.826, 4.864], [-6.076, 2.826, 4.864], [-3.038, 2.826, 4.864], [-7.596, 1.616, 4.931], [-4.557, 1.616, 4.931], [-1.519, 1.616, 4.931], [-7.593, 4.222, 5.037], [-4.56, 4.222, 5.037], [-1.519, 4.223, 5.037], [-3.043, 3.044, 6.863], [-9.11, 3.044, 6.863], [-6.077, 3.041, 6.869], [-3.043, 5.63, 6.945], [-9.11, 5.63, 6.944], [-6.077, 5.634, 6.954], [-1.519, 4.434, 7.047], [-7.592, 4.431, 7.053], [-4.561, 4.431, 7.053], [-3.047, 1.438, 7.789], [-9.106, 1.438, 7.789], [-6.077, 1.439, 7.811], [-1.519, 1.47, 8.794], [-4.555, 1.47, 8.829], [-7.598, 1.47, 8.829], [-1.519, 4.33, 8.995], [-7.592, 4.329, 9.011], [-4.561, 4.329, 9.011], [-3.036, 4.343, 10.052], [-0.002, 4.343, 10.053], [-6.076, 4.344, 10.075], [-1.519, 1.447, 10.681], [-4.553, 1.446, 10.732], [-7.599, 1.446, 10.732], [-3.022, 0.183, 10.932], [-0.016, 0.183, 10.932], [-3.023, 2.706, 10.952], [-0.015, 2.706, 10.953], [-6.076, 0.181, 10.954], [-6.076, 2.708, 10.974], [-4.569, 1.44, 14.025], [-7.571, 1.441, 14.026], [-3.048, 4.342, 14.002], [-9.092, 4.342, 14.002], [-1.512, 1.44, 15.078], [-6.068, 4.357, 15.09], [-3.792, 2.893, 16.376], [-8.349, 2.895, 16.376], [-8.349, 5.792, 16.376], [-3.792, 5.794, 16.376], [-1.513, 4.344, 17.088], [-6.071, 1.441, 17.115], [-0.103, 1.44, 18.594], [-4.658, 4.343, 18.607], [-7.482, 4.343, 18.607], [-2.922, 1.44, 18.594], [-6.071, 1.439, 20.028], [-1.513, 4.343, 20.022], [-8.35, 5.793, 20.916], [-3.79, 2.889, 20.916], [-8.35, 2.893, 20.916], [-3.79, 5.797, 20.916], [-1.512, 1.439, 21.811], [-6.069, 4.343, 21.805], [-0.103, 4.343, 23.239], [-4.657, 1.439, 23.226], [-7.483, 1.439, 23.226], [-2.923, 4.342, 23.238]]}}], "notes_on_the_results": {"notes": ["the valence edge is the highest level on the k-mesh, without spin–orbit coupling, so the gap and the hole barrier may be a little over this method's converged values"]}, "run_times": ["structure search with the learned potential PET-MAD (153 atoms): 612 s on 16 vCPUs (AMD EPYC).", "structure search with the learned potential PET-MAD (160 atoms): 866 s on 16 vCPUs (Intel Xeon).", "r²SCAN relaxation of a contact's cell (160 atoms): 510 s on 16 vCPUs (Intel Xeon).", "r²SCAN single point of a contact's cell (160 atoms): 194 s on 32 vCPUs (Intel Xeon).", "r²SCAN single point of the bulk semiconductor in the DFT code (10 atoms): 6 s on 16 vCPUs (AMD EPYC).", "r²SCAN single points of the bulk references in the DFT code, 6 runs (1 to 10 atoms): 3 to 58 s each on 8 vCPUs (AMD EPYC, Intel Xeon)."]}